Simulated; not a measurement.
{"formula": "Ra2N2I", "space_group": "C2/c", "property": "electric field gradients and quadrupole couplings", "method": {"name": "r²SCAN+rVV10", "program": "dft", "known_error": "In our tests on 74 crystals, none a known magnet or with a U, 83 quadrupole couplings lay typically 10% from the measured ones, but small ones can be far off, and in four salts with nearly degenerate d orbitals Fe's Mössbauer splittings were mostly 1.6 to 3 times too large."}, "notes": ["The gradients are for atoms at rest. Vzz is the tensor's principal value of largest size. A coupling is the size of eQVzz/h, for the isotope's tabulated quadrupole moment Q (Stone, IAEA, INDC(NDS)-0833, 2021).", "Spin–orbit coupling is left out, which can move the gradients at and beside I. In our tests it moved some heavy elements' by next to nothing, and Bi's in Bi₂Se₃ by over half.", "We haven't compared a gradient at Ra with measurement, so the known error doesn't cover it.", "The remaining notes are on the crystal's structure and ground state.", "Nearly all the compounds of Ra from which the hull is built are copies of like elements' compounds, so a missing competing phase is likelier than usual."], "caution": "Some of these results are doubtful; see the notes after them.", "structure": {"cell": {"a": 17.251, "b": 4.534, "c": 7.51, "beta": 100.47}, "sites": [["Ra", "8f", 0.1553, 0.2057, 0.1548], ["N", "8f", 0.2288, 0.3559, 0.524], ["I", "4e", 0, 0.7089, 0.25]], "relaxed_in": "r²SCAN+rVV10", "starting_structure": "a guess, made by putting other elements into another crystal's structure, with its cell estimated from like compounds, by learned potentials and a fit to DFT's volumes"}, "values": {"sites": {"Ra": {"Vzz_1e21_V_per_m2": -7.51, "asymmetry": 0.76}, "N": {"Vzz_1e21_V_per_m2": -5.0, "asymmetry": 0.38, "isotope": "14N", "quadrupole_coupling_size_MHz": 2.47, "highest_NQR_line_MHz": 2.09}, "I": {"Vzz_1e21_V_per_m2": 8.97, "asymmetry": 0.44, "Vzz_axis": "at 44° to its shortest bond (to Ra)", "isotope": "127I", "quadrupole_coupling_size_MHz": 149, "highest_NQR_line_MHz": 43.2}}}, "ground_state": {"method": "r²SCAN+rVV10", "program": "dft", "energy_above_hull_meV_per_atom": 0, "magnetic_order": "antiferromagnetic"}, "notes_on_the_results": {"notes": ["By Löwdin's projections, I's p orbital along the axis of Vzz holds 1.70 electrons, and the two across it 1.78 each on average. These counts move charge from anions to cations, so they compare only between sites with like neighbours, and to about 0.03 electron. In our tests an imbalance of under 0.2 electron followed the gradient poorly.", "At Ra and N, a coarser mesh of k-points may change the gradient by up to a quarter, or by 0.04 × 10²¹ V/m² where it is small.", "The gradients are those of the magnetic state, whose order, uneven filling of the orbitals or slight distortion can give a site a gradient or an asymmetry that the structure's symmetry forbids. Where it makes a site's atoms differ, the largest is given. Vzz runs from −7.51 to +7.28 at Ra and from −5.00 to −4.83 at N. An NQR line leaves out the hyperfine field of that order, which would split it.", "The remaining notes are on the crystal's structure and ground state.", "Only some starts reach its moments, and DFT often gives such a metal moments that the real one lacks, so this one's may not be real.", "In its magnetic order, a distortion strains the crystal by up to 0.3%, which is averaged out in the structure that is given."]}, "run_times": {"this_property": ["r²SCAN+rVV10 single point with electric field gradients, 2 runs (20 atoms, spin-polarised): 2.1 min (180 k-points) and 5.4 min (336 k-points) on 16 vCPUs.", "r²SCAN+rVV10 single point (20 atoms, 192 k-points, spin-polarised): 5.5 min on 16 vCPUs (Intel Xeon).", "Together these used 3.5 vCPU-hours."]}}